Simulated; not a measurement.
{"formula": "MgFeTi(PO4)3", "space_group": "R3c", "property": "effective masses", "method": {"name": "r²SCAN+U without spin–orbit coupling or phonons, as the bare bands' conductivity masses, averaged over each edge's carriers at 300 K", "program": "The DFT code and BoltzTraP2 26.3.1"}, "notes": ["A carrier's mass is the harmonic mean over directions.", "The distance to the next band is the least at one k-point, among the states within 0.1 eV of the edge.", "The moments are held in their order, which a real crystal may have lost at 300 K. Another order, even of nearly the same energy, can halve or double a heavy mass.", "Values are capped at 50 mₑ. A heavier mass is only rough, and the interpolation's noise can make it far too light.", "These masses can depend strongly on the U, and with the same U two codes differed by a quarter in one of our tests. Real carriers in such a crystal may hop as small polarons, which are left out.", "The remaining notes are on the crystal's structure and ground state.", "In our tests on oxides, the gap in r²SCAN with a U missed measured ones by 0.5 eV on average, and was about as often too wide as too narrow.", "r²SCAN+U can choose the wrong magnetic order, or give one to a crystal that really has none."], "caution": "Some of these results are doubtful; see the notes after them.", "values": {"electron_mass_mₑ": "over 50", "electron_masses_by_direction_mₑ": {"in the ab plane": "over 50", "along c": 37}, "electron_density_of_states_mass_mₑ": 15, "effective_density_of_conduction_states_at_300_K_per_cm3": 1.4e+21, "conduction_bottom_at": "Γ", "distance_to_the_next_conduction_band_of_its_spin_eV": 0.07, "hole_mass_mₑ": 2.7, "hole_masses_by_direction_mₑ": {"in the ab plane": 1.9, "along c": 14}, "hole_density_of_states_mass_mₑ": 3.3, "effective_density_of_valence_states_at_300_K_per_cm3": 1.5e+20, "valence_top_at": "Γ", "distance_to_the_next_valence_band_of_its_spin_eV": 0.01}, "structure": {"cell": {"a": 8.553, "c": 20.486}, "sites": [["Mg", "6a", 0, 0, 0.0004], ["Fe", "6a", 0, 0, 0.1425], ["Ti", "6a", 0, 0, 0.3541], ["P", "18b", 0.0383, 0.3702, 0.4139], ["O", "18b", 0.0032, 0.1913, 0.8085], ["O", "18b", 0.0175, 0.1809, 0.4237], ["O", "18b", 0.1447, 0.463, 0.3535], ["O", "18b", 0.166, 0.4824, 0.7397]], "relaxed_in": "r²SCAN+U (U = 2.5 eV on Fe and 1.4 eV on Ti)", "starting_structure": "a calculated one from the Materials Project"}, "ground_state": {"method": "r²SCAN+U", "program": "dft", "energy_above_hull_meV_per_atom": 3, "magnetic_order": "antiferromagnetic"}, "notes_on_the_results": {"notes": ["Electrons, whose edge lies at Γ: 77 mₑ in the ab plane and 36.8 along c, with a harmonic mean of 56. Their density-of-states mass, with all bands and valleys, is 14.9 mₑ. At the edge's own wavevector, the next band of its spin lies 0.12 eV higher. Among the states within 0.1 eV of the edge, that vertical distance falls to about 0.07 eV."], "on_the_method": {"known_error": "We have no test on magnets or on bands as narrow as its electrons', whose masses depend strongly on the functional and the U, and whose real carriers often hop as small polarons."}}, "run_times": {"this_property": ["r²SCAN+U single point with band energies, 5 runs (36 atoms, 108 k-points, spin-polarised): from 35 s (bands at 8 k-points) to 4.2 min (bands at 320 k-points) on 16 vCPUs (AMD EPYC), summing to 12 min.", "BoltzTraP2, band interpolation and Boltzmann transport (36 atoms, 28 bands, 176 irreducible k-points): 8 s on 4 vCPUs (AMD EPYC).", "Together these used 3.2 vCPU-hours."]}}